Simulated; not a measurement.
{"material": "amorphous SiO₂/largely crystalline HfO₂ with an oxide layer of 75% Ca and 25% Mg", "family": "dipole layers between amorphous silica and largely crystalline hafnia", "design": {"dopant": "Ca", "codopant": "Mg", "share": 25}, "added_cations_1e14_per_cm2": {"Ca": 5.44, "Mg": 1.81}, "method": "Learned potentials made this structure. NEP89 quenched the two films, and PET-MAD relaxed them, and then, with every mass set to 25 u, melted the middle of the stack at 5000 K, held it at 3200 K for 4.5 ps, cooled it to 1400 K in 9 ps and then to 100 K, and relaxed it. r²SCAN at 500 eV (PAW, Γ point, dipole correction) then relaxed it for up to 12 steps, towards 0.12 eV/Å. Atoms tagged 0 stayed where the potentials put them, and those tagged 2 moved as one body. The undoped stacks' and crystalline oxides' values were calculated beforehand in the DFT code, with the same PAW files. A threshold shift is the vacuum step of a blank, which is the same stack with a layer of HfO₂, less this stack's.", "check_against_measurements": "This method missed its check: for six elements, differences between mean shifts were 0.32 V off, where 0.25 was allowed and predicting no change gives 0.44. That supports a large change's direction, and not its size. The other quantities are unchecked. No measured shift was compared for Ca.", "limits": "There is no silicon channel, gate metal or fixed charge, and the layer was put at the interface by hand. The potentials have no explicit long-range electrostatics. PET-MAD's energies favour large dipoles more than r²SCAN's do, so it probably exaggerates differences between layers. The slab's free faces can set its gap. The melt's height is fixed by an assumed volume for each oxide, which the added thickness mostly repeats.", "note": "This is one small glass. Its step scatters from glass to glass by 0.6 to 1.2 V, depending on the layer, so only the mean of many is a prediction. A state's shares are as the DFT code divides it among the atoms, and another division would give other shares.", "zero_of_the_shifts": "The blank only adds HfO₂ to HfO₂, which should shift nothing, yet its vacuum step lies 0.26 ± 0.05 V from that of the stack with no layer, for an unknown cause. So the zero of these shifts is unsure by about that much, and those from the blank were mostly more negative than the measured ones.", "threshold_shift_of_all_cells_V": {"mean": -0.756, "standard_error": 0.079, "cells": 127, "mean_from_the_stack_with_no_layer": -0.495}, "r2SCAN": {"vacuum_step_hafnia_less_silica_eV": -0.556, "slab_gap_eV": 4.424, "highest_filled_state_shares": {"Si": 0.01, "O": 0.94, "Hf": 0.04, "Ca": 0.01, "Mg": 0.0}, "lowest_empty_state_shares": {"Si": 0.11, "O": 0.51, "Hf": 0.35, "Ca": 0.02, "Mg": 0.01}, "threshold_shift_V": -0.065, "largest_force_left_eV_per_angstrom": 0.098, "dopants": {"Ca": {"effective_coordination_number": 5.19, "oxygen_bond_angstrom": 2.357, "share_of_its_oxygens_on_Si": 0.74, "share_of_its_oxygens_on_Hf": 0.52}, "Mg": {"effective_coordination_number": 3.65, "oxygen_bond_angstrom": 1.985, "share_of_its_oxygens_on_Si": 1.0, "share_of_its_oxygens_on_Hf": 0.0}}, "Si_O_Si_bridges": 39, "oxygens_on_one_Si": 18, "O_O_bonds": 0}, "structure_from_the_learned_potentials": {"cell_angstrom": [10.5, 10.5, 29.0], "elements": "Si O O Si Si O O O O Si O O O Si O Si O Si O O O O Si O Si Si Si Si O O Si O O O Si Si Si Si O O O O Si O O O Si O O O O O O O O Si O O O O O O O O O Si O Si O Si O Si O O O Hf O O Hf O Hf Hf Hf O O Hf Hf O Hf O O O Hf O Hf O O O O O Hf Hf O O Hf O Hf O O O O O O Hf Hf O O Hf O O O O O Hf O Hf O O O Hf O Hf O O O Hf Hf O O Hf O O O O Ca Mg O O O O Ca Ca O O O Ca Ca O Ca Mg", "tags": "0111101011101010110111000111001100110100100001010011111111011110001000012122112121212112222112111121222122111121111221221211222222122112121121211111111111111111", "positions_angstrom": [[6.169, 8.598, 8.679], [0.577, 9.978, 11.652], [9.54, 3.006, 10.102], [9.447, 10.222, 11.452], [5.728, 2.057, 11.553], [3.147, 6.063, 6.92], [1.48, 3.514, 12.828], [7.966, 6.501, 6.176], [5.31, 8.016, 9.96], [5.703, 7.051, 13.388], [8.49, 8.636, 15.258], [3.481, 0.656, 8.339], [8.412, 9.721, 12.592], [1.668, 5.991, 7.61], [5.24, 6.354, 11.967], [1.436, 3.488, 6.31], [6.082, 0.539, 15.248], [5.294, 1.693, 14.443], [7.749, 8.847, 8.87], [0.356, 5.683, 16.943], [5.271, 0.959, 10.389], [1.238, 0.506, 15.062], [9.06, 3.06, 6.656], [9.16, 4.525, 7.301], [2.323, 1.757, 8.527], [8.893, 2.692, 11.596], [0.315, 4.578, 12.737], [1.757, 6.316, 10.711], [2.502, 4.258, 5.297], [5.231, 5.897, 5.52], [8.506, 7.624, 9.661], [9.275, 3.978, 12.517], [0.892, 1.212, 9.049], [1.892, 6.64, 9.09], [5.733, 6.469, 10.458], [7.658, 7.795, 16.401], [6.396, 6.218, 6.664], [1.597, 8.886, 12.383], [6.425, 4.864, 7.601], [9.197, 1.808, 7.69], [3.748, 3.415, 17.899], [5.918, 7.503, 7.519], [6.14, 3.351, 7.024], [2.119, 2.193, 6.975], [5.834, 2.175, 8.093], [3.099, 2.983, 9.393], [3.899, 4.96, 5.947], [4.977, 5.199, 9.714], [10.445, 3.09, 5.716], [4.702, 3.563, 6.275], [2.155, 7.718, 11.377], [2.856, 9.873, 12.619], [0.436, 5.754, 11.55], [9.621, 1.393, 12.215], [4.674, 3.279, 11.456], [3.869, 4.129, 10.314], [2.783, 5.095, 10.983], [9.159, 0.437, 9.967], [7.493, 2.953, 6.141], [0.148, 5.353, 14.197], [7.36, 6.56, 10.284], [9.403, 8.292, 10.797], [3.698, 1.917, 14.783], [9.209, 6.753, 8.507], [0.376, 6.528, 6.689], [5.028, 0.92, 8.758], [0.766, 8.272, 13.608], [9.854, 1.72, 9.172], [5.696, 10.062, 8.258], [9.309, 6.097, 7.059], [1.32, 4.409, 7.67], [0.212, 4.634, 15.702], [7.397, 10.118, 21.885], [1.489, 3.573, 15.756], [2.144, 2.382, 23.65], [5.648, 3.754, 22.175], [5.732, 1.116, 19.174], [7.054, 5.727, 18.941], [3.899, 6.337, 23.278], [2.246, 3.542, 19.998], [2.147, 3.752, 22.177], [7.586, 7.557, 19.564], [9.147, 9.004, 22.178], [6.063, 8.061, 16.061], [5.65, 5.192, 23.701], [7.516, 2.108, 19.595], [0.346, 7.688, 19.525], [7.396, 7.592, 21.694], [0.399, 6.339, 23.278], [0.394, 7.591, 21.693], [9.147, 7.633, 23.651], [0.335, 3.707, 18.31], [2.175, 10.064, 18.419], [5.649, 10.442, 23.7], [2.077, 4.812, 18.088], [4.399, 6.023, 18.479], [9.428, 6.373, 19.221], [9.025, 3.6, 20.026], [2.144, 7.632, 23.653], [5.563, 5.133, 16.318], [2.146, 9.003, 22.179], [7.399, 6.338, 23.277], [3.892, 7.591, 21.694], [4.465, 6.591, 14.356], [0.398, 1.089, 23.275], [0.397, 10.116, 21.887], [0.369, 2.136, 19.538], [9.303, 3.916, 16.023], [2.2, 8.803, 20.075], [1.958, 6.356, 19.353], [0.394, 2.34, 21.691], [5.857, 3.173, 14.264], [0.697, 8.785, 17.878], [2.176, 1.711, 16.203], [9.008, 4.784, 18.028], [9.147, 10.442, 23.701], [3.891, 2.34, 21.692], [5.695, 4.451, 18.21], [0.399, 4.868, 21.888], [2.148, 10.441, 23.702], [2.228, 0.949, 19.897], [5.645, 2.384, 23.646], [3.703, 8.526, 17.812], [3.815, 7.525, 19.594], [2.15, 5.19, 23.703], [3.898, 1.09, 23.276], [9.145, 2.384, 23.647], [3.898, 4.867, 21.888], [5.645, 7.633, 23.649], [9.148, 3.754, 22.175], [5.516, 3.526, 20.053], [7.398, 1.09, 23.274], [3.897, 10.116, 21.888], [9.149, 1.076, 19.419], [2.833, 5.694, 16.358], [5.647, 9.004, 22.177], [3.891, 2.14, 19.526], [7.393, 2.343, 21.691], [7.401, 3.316, 17.918], [4.447, 6.797, 16.416], [9.149, 5.192, 23.701], [9.18, 8.742, 20.137], [7.398, 4.869, 21.885], [0.951, 1.109, 17.745], [0.213, 9.075, 15.642], [7.16, 9.704, 14.141], [5.665, 8.388, 19.954], [5.381, 1.078, 12.821], [3.536, 0.731, 17.474], [5.768, 8.66, 13.165], [5.616, 10.069, 17.432], [9.147, 7.468, 13.018], [7.679, 8.593, 17.846], [7.262, 2.529, 11.472], [8.181, 6.277, 16.567], [1.445, 1.278, 12.961], [3.629, 4.35, 14.534], [7.172, 6.48, 13.715], [7.41, 4.624, 14.974], [4.668, 9.774, 12.094]]}, "structure_after_r2SCAN": {"cell_angstrom": [10.5, 10.5, 29.0], "elements": "Si O O Si Si O O O O Si O O O Si O Si O Si O O O O Si O Si Si Si Si O O Si O O O Si Si Si Si O O O O Si O O O Si O O O O O O O O Si O O O O O O O O O Si O Si O Si O Si O O O Hf O O Hf O Hf Hf Hf O O Hf Hf O Hf O O O Hf O Hf O O O O O Hf Hf O O Hf O Hf O O O O O O Hf Hf O O Hf O O O O O Hf O Hf O O O Hf O Hf O O O Hf Hf O O Hf O O O O Ca Mg O O O O Ca Ca O O O Ca Ca O Ca Mg", "tags": "0111101011101010110111000111001100110100100001010011111111011110001000012122112121212112222112111121222122111121111221221211222222122112121121211111111111111111", "positions_angstrom": [[6.169, 8.598, 8.679], [0.589, 10.036, 11.598], [9.575, 3.036, 10.068], [9.462, 10.289, 11.437], [5.768, 2.128, 11.514], [3.147, 6.063, 6.92], [1.39, 3.503, 12.61], [7.966, 6.501, 6.176], [5.306, 8.012, 9.95], [5.843, 7.165, 13.308], [8.77, 8.762, 15.171], [3.481, 0.656, 8.339], [8.458, 9.763, 12.57], [1.668, 5.991, 7.61], [5.317, 6.35, 11.973], [1.436, 3.488, 6.31], [6.333, 0.645, 15.21], [5.574, 1.81, 14.406], [7.749, 8.847, 8.87], [0.649, 5.83, 16.828], [5.275, 0.99, 10.391], [1.503, 0.677, 14.991], [9.06, 3.06, 6.656], [9.16, 4.525, 7.301], [2.323, 1.757, 8.527], [8.9, 2.771, 11.554], [0.309, 4.636, 12.639], [1.777, 6.371, 10.705], [2.502, 4.258, 5.297], [5.231, 5.897, 5.52], [8.512, 7.627, 9.662], [9.24, 4.076, 12.473], [0.892, 1.212, 9.049], [1.892, 6.64, 9.09], [5.742, 6.47, 10.442], [7.947, 7.931, 16.314], [6.396, 6.218, 6.664], [1.685, 8.996, 12.306], [6.425, 4.864, 7.601], [9.197, 1.808, 7.69], [4.074, 3.616, 17.828], [5.918, 7.503, 7.519], [6.14, 3.351, 7.024], [2.119, 2.193, 6.975], [5.834, 2.175, 8.093], [3.091, 2.999, 9.398], [3.899, 4.96, 5.947], [4.961, 5.213, 9.699], [10.445, 3.09, 5.716], [4.702, 3.563, 6.275], [2.189, 7.784, 11.333], [2.924, 10.018, 12.456], [0.422, 5.839, 11.488], [9.605, 1.462, 12.184], [4.673, 3.313, 11.456], [3.852, 4.159, 10.32], [2.797, 5.15, 10.999], [9.143, 0.454, 9.949], [7.493, 2.953, 6.141], [0.265, 5.431, 14.092], [7.357, 6.556, 10.237], [9.422, 8.298, 10.778], [4.017, 2.115, 14.804], [9.209, 6.753, 8.507], [0.376, 6.528, 6.689], [5.028, 0.92, 8.758], [0.933, 8.429, 13.595], [9.854, 1.72, 9.172], [5.696, 10.062, 8.258], [9.309, 6.097, 7.059], [1.32, 4.409, 7.67], [0.482, 4.761, 15.61], [7.748, 10.302, 21.803], [1.797, 3.757, 15.609], [2.495, 2.567, 23.568], [5.999, 3.938, 22.093], [6.05, 1.293, 19.114], [7.409, 5.903, 18.858], [4.25, 6.522, 23.196], [2.596, 3.741, 19.927], [2.498, 3.937, 22.095], [7.943, 7.732, 19.492], [9.498, 9.189, 22.096], [6.365, 8.25, 15.938], [6.001, 5.377, 23.619], [7.827, 2.301, 19.519], [0.691, 7.873, 19.447], [7.747, 7.777, 21.611], [0.75, 6.524, 23.196], [0.746, 7.776, 21.611], [9.498, 7.818, 23.569], [0.678, 3.881, 18.237], [2.504, 10.261, 18.339], [6.0, 10.627, 23.618], [2.396, 4.991, 18.044], [4.792, 6.244, 18.428], [9.777, 6.57, 19.099], [9.362, 3.786, 19.935], [2.495, 7.817, 23.571], [5.831, 5.298, 16.216], [2.498, 9.188, 22.097], [7.75, 6.523, 23.195], [4.243, 7.776, 21.612], [4.649, 6.786, 14.351], [0.748, 1.274, 23.193], [0.748, 10.301, 21.805], [0.679, 2.313, 19.462], [9.6, 4.019, 15.986], [2.545, 9.002, 19.993], [2.31, 6.557, 19.27], [0.744, 2.525, 21.609], [6.207, 3.258, 14.206], [1.041, 8.969, 17.796], [2.441, 1.886, 16.112], [9.326, 4.948, 17.956], [9.498, 10.627, 23.619], [4.242, 2.525, 21.61], [6.029, 4.646, 18.123], [0.75, 5.053, 21.806], [2.499, 10.626, 23.62], [2.564, 1.14, 19.822], [5.996, 2.568, 23.564], [4.043, 8.715, 17.728], [4.164, 7.732, 19.529], [2.501, 5.375, 23.62], [4.249, 1.274, 23.194], [9.496, 2.568, 23.565], [4.249, 5.052, 21.806], [5.996, 7.818, 23.567], [9.499, 3.939, 22.093], [5.87, 3.707, 19.964], [7.749, 1.275, 23.192], [4.248, 10.301, 21.806], [9.463, 1.269, 19.34], [3.143, 5.894, 16.357], [5.998, 9.189, 22.095], [4.218, 2.338, 19.456], [7.744, 2.528, 21.608], [7.711, 3.492, 17.834], [4.735, 7.019, 16.394], [9.5, 5.377, 23.619], [9.529, 8.924, 20.048], [7.749, 5.054, 21.803], [1.256, 1.288, 17.681], [0.436, 9.287, 15.614], [7.261, 9.71, 14.134], [6.013, 8.586, 19.872], [5.516, 1.172, 12.81], [3.839, 0.914, 17.372], [5.861, 8.762, 13.038], [5.927, 10.252, 17.382], [9.33, 7.583, 13.022], [7.985, 8.733, 17.752], [7.282, 2.616, 11.343], [8.455, 6.408, 16.46], [1.44, 1.355, 12.86], [4.081, 4.516, 14.671], [7.325, 6.635, 13.639], [7.722, 4.763, 14.879], [4.756, 9.912, 12.022]]}, "run_times": ["melt and quench of 2 cells with the learned potential PET-MAD, 64 runs (160 atoms): 1,933 to 5,438 s each on 4 vCPUs (AMD EPYC, Intel Xeon).", "r²SCAN relaxation, 127 runs (160 atoms): 93 to 488 s each on 16 vCPUs (AMD EPYC, Intel Xeon).", "HSE06 single point, 4 runs (160 atoms): 426 to 916 s each on 16 vCPUs (AMD EPYC, Intel Xeon)."]}